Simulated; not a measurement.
{"formula": "LaSeF", "space_group": "P6_3/mmc", "property": "refractive index and optical absorption", "method": {"name": "r²SCAN by independent particles, moved to HSE06's gap, without excitons, local fields, phonons or spin–orbit coupling", "program": "dft", "known_error": "In our tests on 54 crystals with direct gaps over 1.2 eV, it missed the refractive index measured below the gap by 3% on average, while Abbe numbers were about a quarter too high, and absorption near the edge was often only half the measured."}, "notes": ["r²SCAN misplaces the f levels of La, so the transitions from or to them are unreliable.", "The onsets share the error of HSE06's gap. In our tests on 150 semiconductors to which it gave 1 to 4 eV, HSE06 missed the measured gap by 0.3 eV on average, and was up to about 1 eV too narrow in ionic ones.", "The remaining notes are on the crystal's structure and ground state.", "The gap in r²SCAN is typically 20 to 30% too narrow, by our tests."], "caution": "Some of these results are doubtful; see the notes after them.", "values": {"refractive_index_at_long_wavelengths": 2.37, "electronic_permittivity": 5.59, "refractive_index_at_589_nm": 2.51, "refractive_index_at_589_nm_by_polarisation": {"across c": 2.47, "along c": 2.58}, "birefringence_at_long_wavelengths": 0.09, "birefringence_at_589_nm": 0.115, "abbe_number": null, "onset_of_direct_absorption_at_1_per_μm_eV": 2.66, "onset_above_band_gap_eV": 0.04, "onset_of_direct_absorption_at_10_per_μm_eV": 3.72, "direct_absorption_at_589_nm_per_μm": 0, "efficiency_of_an_ideal_solar_cell_0.5_μm_thick_by_direct_absorption_percent": 9.1}, "structure": {"cell": {"a": 4.223, "c": 8.246}, "sites": [["La", "2c", "1/3", "2/3", 0.25], ["Se", "2a", 0, 0, 0], ["F", "2d", "1/3", "2/3", 0.75]], "relaxed_in": "r²SCAN", "starting_structure": "a calculated one from the Materials Project"}, "ground_state": {"method": "r²SCAN", "program": "dft", "energy_above_hull_meV_per_atom": 0, "magnetic_order": "none"}, "notes_on_the_results": {"notes": ["Every transition is moved up by 0.48 eV, which makes the least direct gap 2.62 eV, as in HSE06. That is also its band gap.", "The transition across r²SCAN's least direct gap, at Γ, is allowed: its Kane energy 2|p|²/m is 2.7 eV, as a mean over polarisations (2.3 across c and 3.3 along c). That is summed over the 3 transitions within about 0.03 eV of the lowest.", "The polarisations' onsets lie close together: their spread, from where one reaches 1 per μm to where all do, is 0.01 eV.", "Up to 10 eV, the mean ε₂, smoothed, has a peak of 11 at 6.9 eV.", "The mean index rises by 0.1479 from 656 to 486 nm, for an Abbe number of 10.2, which doesn't count, since the crystal absorbs at or near those wavelengths.", "Sunlight (AM1.5G) offers 4.8 mA/cm² above the band gap of 2.62 eV, of which a film 500 nm thick on a mirror, with no reflection at its front, absorbs 4.3. With only the radiative loss of a perfect absorber with that gap, a film's efficiency would be 9.1%.", "Spin–orbit coupling, which is left out, narrows the least direct gap by 0.15 eV, and may move the onsets by as much.", "The remaining notes are on the crystal's structure and ground state.", "Only estimates put some other structures of this formula higher, so one may still be lower. They rest partly on a stored DFT result in the DFT code's r²SCAN+D4, shifted by a fit to the scale of the DFT code's r²SCAN, and partly on structures that a learned potential relaxed, and DFT didn't."]}, "run_times": {"this_property": ["HSE06 single point (6 atoms, 108 k-points): 13 s on 16 vCPUs (AMD EPYC).", "r²SCAN single point with independent-particle optics, 2 runs (6 atoms, 196 k-points): 8 s (1 k-point for the optics, 35 empty bands) and 91 s (49 empty bands) on 4 vCPUs.", "Together these used 10 vCPU-minutes."]}}